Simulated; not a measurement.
{"formula": "PtAu2Sn4", "space_group": "C2/m", "property": "relaxed structure and formation energy", "method": {"name": "r²SCAN", "program": "dft", "known_error": "On alloys and other crystals with few anions or none in our tests, it missed measured formation enthalpies by 0.05 eV per atom and volumes by 1.5% on average. Its competing phases and elements may have used any of our builds. Put on one zero, their energies agreed within 0.13 meV per atom in nine of ten, but about one magnetic run in fifty ended in another state."}, "notes": ["A learned potential took the relaxation's first steps, and DFT finished it. No distortion of lower symmetry was looked for, except any that an order of spins or orbitals brings, so the crystal may be unstable against one.", "The values with spin–orbit coupling rest on a further run, with no atom moved. All the others leave it out.", "The hull is built from a list of measured and predicted phases of these elements, in the same method. Most of those were relaxed by a learned potential and then loosely by DFT, which in a few left the potential's cell as it was.", "In our tests the cohesive energies of 22 transition metals missed by 0.4 eV per atom on average, and a compound carries its elements' errors in proportion.", "The states at the Fermi level are averaged over about 0.1 eV.", "A label such as Sn1 counts that element's sites, in the structure's order.", "The formation energy is relative to fcc Pt, fcc Au and grey Sn.", "r²SCAN puts grey tin, the reference for Sn, about 0.1 eV per atom too far below white tin, the metal (against the real difference in Mehl et al., arXiv:2010.07168). So a metal's formation energy can be about 0.1 eV too high for each Sn atom, as our fit to measured intermetallics also finds, with a wide scatter. That changes its energy above the hull only where elemental Sn is a competing phase."], "values": {"formation_energy_eV_per_atom": -0.207, "energy_above_hull_meV_per_atom": 58, "cohesive_energy_eV_per_atom": 3.86, "band_gap_eV": 0.0, "states_at_fermi_level_per_eV_per_atom": 0.4, "unenhanced_sommerfeld_coefficient_mJ_per_K2_per_mol_of_atoms": 0.95, "density_g_per_cm3": 10.94, "volume_Å3_per_atom": 23.07, "magnetic_order": "none", "formation_energy_with_spin_orbit_eV_per_atom": -0.205, "band_gap_with_spin_orbit_eV": 0.0, "states_at_fermi_level_with_spin_orbit_per_eV_per_atom": 0.4, "dimensions_of_bonding": 3, "is_polar": false, "nearest_neighbours_Å": {"Au–Sn": 2.75, "Pt–Au": 2.77, "Pt–Sn": 2.8}, "neighbours": {"Pt": "2 Au at 2.77 Å and 6 Sn (4 at 2.80 and 2 at 2.82 Å)", "Au": "7 Sn at 2.75 to 3.11 Å and 1 Pt at 2.77 Å", "Sn1": "4 Au (2 at 2.75, 1 at 2.76 and 1 at 2.87 Å) and 3 Sn (1 at 3.17 and 2 at 3.22 Å)", "Sn2": "3 Pt (2 at 2.80 and 1 at 2.82 Å), 3 Au (1 at 2.97 and 2 at 3.11 Å) and 3 Sn (1 at 3.37 and 2 at 3.42 Å)"}, "lowest_mixture_of_other_formulas": [{"formula": "Pt2AuSn4", "space_group": "R-3m", "share_of_atoms": 0.5, "formation_energy_eV_per_atom": -0.412, "structure_is_by_analogy": true}, {"formula": "Au2Sn3", "space_group": "Pnma", "share_of_atoms": 0.357, "formation_energy_eV_per_atom": -0.115, "structure_is_from": "our own calculations"}, {"formula": "AuSn", "space_group": "P6_3/mmc", "share_of_atoms": 0.143, "formation_energy_eV_per_atom": -0.13, "structure_is_from": "the Materials Project"}], "energy_above_that_mixture_meV_per_atom": 58}, "structure": {"cell": {"a": 7.721, "b": 4.461, "c": 9.676, "beta": 104.28}, "sites": [["Pt", "2a", 0, 0, 0], ["Au", "4i", 0.1071, 0, 0.2952], ["Sn", "4i", 0.1955, 0, 0.6017], ["Sn", "4i", 0.3724, 0, 0.1186]], "relaxed_in": "r²SCAN", "before_relaxation": {"source": "a calculated one from the Alexandria database", "space_group": "C2/m", "cell": {"a": 7.842, "b": 4.489, "c": 9.791, "beta": 104.67}, "sites": [["Pt", "2a", 0, 0, 0], ["Au", "4i", 0.1022, 0, 0.294], ["Sn", "4i", 0.1971, 0, 0.6019], ["Sn", "4i", 0.3718, 0, 0.1199]]}}, "notes_on_the_results": {"notes": ["Another structure of this formula, one from Alexandria in space group C2/m too but with its atoms arranged differently, lies 51 meV per atom below the crystal. That structure has a formation energy of −0.259 eV per atom and 23.1 Å³ per atom, and is listed with 7 atoms in its primitive cell. On its own mesh of k-points, that structure's gap is zero in r²SCAN.", "No lower state came from starting with parallel spins."]}, "run_times": {"relaxation_and_ground_state": ["The learned potential PET-MAD, first guess at the structure, which DFT may not use (7 atoms): 19 s on 4 vCPUs (Intel Xeon).", "r²SCAN single point, 4 runs (7 atoms): from 14 s (50 k-points, spin-polarised) to 26 s (200 k-points, spin-polarised, light settings) on 4 vCPUs (Intel Xeon), summing to 79 s.", "r²SCAN single point (7 atoms, 605 k-points): 6 s on 16 vCPUs (AMD EPYC).", "r²SCAN relaxation, 2 runs (7 atoms): 20 s (240 k-points, 7 steps) and 34 s (605 k-points, 6 steps) on 16 vCPUs (Intel Xeon).", "r²SCAN single point with band energies (7 atoms, 300 k-points, bands at 396 k-points): 8 s on 16 vCPUs (AMD EPYC).", "r²SCAN single point with density of states (7 atoms, 144 k-points, 1,152-point k-mesh for the density of states): 23 s on 16 vCPUs (Intel Xeon).", "r²SCAN+SOC single point with density of states (7 atoms, 144 k-points, 1,152-point k-mesh for the density of states): 72 s on 16 vCPUs (Intel Xeon).", "Together these used 50 vCPU-minutes."]}}